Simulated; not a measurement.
{"material": "amorphous Hf₅₈Si₃₂Lu₁₀ oxide", "family": "amorphous high-κ oxides", "design": {"base": "Hf", "second": "Lu", "second_percent": 10, "third": "Si", "third_percent": 32, "fourth": null, "fourth_percent": 0, "nitrogen": 0}, "nominal_atomic_percent": {"Hf": 19.66, "Lu": 3.39, "O": 66.1, "Si": 10.85}, "method": "The learned potential PET-MAD-S 1.6 cooled 6 melts of about 101 atoms (starting temperature 4200 to 4500 K) at 91 to 98 K/ps, with its pressure corrected to DFT's, to 45% of their starting temperature, and then to 300 K in a few ps. r²SCAN+rVV10 then relaxed each glass's atoms and volume at 0 K. Springs kept the hot anions from pairing. So fast a quench leaves more disorder than a real glass has, and the composition may really crystallise or unmix. VASP then calculated the cells in r²SCAN+rVV10 at one k-point, without spin. A cell counts as relaxed if no force is over 0.15 eV/Å. A learned potential proposes how the ions follow a strain or a field, and directions in which it slides are pinned. That can leave one cell's modulus a fifth too high. The moduli are Voigt's averages, an upper bound. Neighbours are counted within 1.32 times the cation's usual distance to its three nearest anions, and their means are over the cations. The mean bond length averages each kind of bond's median. The formation energy is from the elements' crystals and molecules, whose runs had their own cutoff and k-meshes, with no correction. The electrons' responses are plain r²SCAN's. The spectrum is of independent electrons on a finer mesh, with the empty bands raised by HSE06's shift. Tauc's line is fitted where α is 30,000 to 200,000 per cm, and no gap is given where it ends well below the cells' lowest transitions. The index is at 633 nm, from ε∞ in a finite field, with that spectrum's dispersion.", "check_against_measurements": {"summary": "Against measurements on dense films and bulk glasses of oxides and oxynitrides, this method's mean error, and its root-mean-square error in a change, were: density 1% low and 5% (45 cases); Young's modulus 18% low and 21% (29 cases); index 1% high and 3% (34 cases); dielectric constant κ 3% low and 37% (76 cases); Tauc gap 13% low and 23% (31 cases, and 1 with no value). Over amorphous materials of all sorts, they were 1% high and 2% for 50 bond lengths, and 1% high and 13% for 53 coordination numbers. No formation energy or thermal conductivity was compared.", "properties": {"density": {"bar": "met", "least_change_taken_as_resolved": "12%"}, "Young's modulus": {"bar": "missed, with an error in a change of 21% (23% among films), against a bar of 11% and 64% for predicting no change", "least_change_taken_as_resolved": "26%"}, "refractive index": {"bar": "missed, with an error in a change of 4.1% among films, against a bar of 3.5% and 19% for predicting no change", "least_change_taken_as_resolved": "7%"}, "dielectric constant κ": {"bar": "missed, with an error in a change of 37% (45% among films), against a bar of 15% and 90% for predicting no change", "least_change_taken_as_resolved": "57%"}, "Tauc gap": {"bar": "missed, with an error in a change of 23%, against a bar of 9% and 39% for predicting no change", "least_change_taken_as_resolved": "26%"}, "mean bond length": {"bar": "missed, with an error in a change of 2.7% among films, against a bar of 2% and 22% for predicting no change", "least_change_taken_as_resolved": "4%"}, "mean coordination number": {"bar": "missed, with an error in a change of 13% (15% among films), against a bar of 10% and 69% for predicting no change", "least_change_taken_as_resolved": "17%"}}}, "density_g_per_cm3": {"mean": 6.931, "standard_error": 0.118, "cells": 6}, "youngs_modulus_gpa": {"mean": 103.782, "standard_error": 7.964, "cells": 6}, "refractive_index": {"mean": 1.882, "standard_error": 0.014, "cells": 4}, "static_dielectric_constant": {"mean": 12.134, "standard_error": 0.411, "cells": 4}, "tauc_gap_ev": {"mean": 5.7, "standard_error": 0.098, "cells": 4}, "mean_coordination": {"mean": 5.505, "standard_error": 0.087, "cells": 6}, "mean_bond_length_angstrom": {"mean": 2.005, "standard_error": 0.007, "cells": 6}, "formation_energy_ev_per_atom": {"mean": -3.455, "standard_error": 0.008, "cells": 6}, "reuss_lower_bound_on_youngs_modulus_gpa": 86.478, "neighbours": {"Hf": {"O": {"number": 6.175, "median_distance_angstrom": 2.096}}, "Lu": {"O": {"number": 6.4, "median_distance_angstrom": 2.255}}, "O": {"Hf": {"number": 1.843, "median_distance_angstrom": 2.096}, "Lu": {"number": 0.318, "median_distance_angstrom": 2.255}, "Si": {"number": 0.659, "median_distance_angstrom": 1.63}}, "Si": {"O": {"number": 4.015, "median_distance_angstrom": 1.63}}}, "spectrum": {"note": "Near and below the gap it includes the defect states that so fast a quench leaves.", "photon_energy_ev": [4.7, 5.2, 5.7, 6.2, 6.7, 7.2, 7.7, 8.2, 8.7], "epsilon_2": [0.0, 0.0, 0.023, 0.264, 0.888, 1.922, 2.811, 3.568, 3.873]}, "notes_on_the_results": {"remarks": ["HSE06's highest filled and lowest empty levels at Γ, which may be a defect's, lie 5.64, 5.57, 5.66, 5.16 eV apart in the cells. It puts the six levels on each side of the gap 1.15 eV further apart, on average, than r²SCAN does.", "Tauc's line is fitted to the cells' mean r²SCAN spectrum of independent electrons, raised by that much, where α is 30,000 to 200,000 cm⁻¹. α first reaches 10,000 cm⁻¹ at 5.90 eV and 100,000 cm⁻¹ at 6.60 eV.", "The cells' own indices are 1.878, 1.920, 1.871, 1.856, and those cells' mean density is 7.016 g/cm³."]}, "run_times": ["melt and quench on the learned potential PET-MAD-S 1.6 (with VASP's single points, to correct its pressure), 6 runs (98 to 103 atoms): 7,475 to 9,192 s each on 4 vCPUs (AMD EPYC).", "r²SCAN+rVV10 relaxation in VASP, 6 runs (98 to 103 atoms): 623 to 1,482 s each on 16 vCPUs (AMD EPYC, Intel Xeon).", "r²SCAN response to a field in VASP, 4 runs (98 to 103 atoms): 1,485 to 2,884 s each on 16 vCPUs (AMD EPYC, Intel Xeon).", "r²SCAN+rVV10 force constants in VASP, 4 runs (98 to 103 atoms): 871 to 1,420 s each on 16 vCPUs (AMD EPYC).", "r²SCAN+rVV10 elastic constants in VASP, 6 runs (98 to 103 atoms): 1,162 to 3,311 s each on 16 vCPUs (AMD EPYC).", "HSE06 levels in VASP, 4 runs (98 to 103 atoms): 309 to 534 s each on 16 vCPUs (AMD EPYC, Intel Xeon).", "r²SCAN optical spectrum in VASP, 4 runs (98 to 103 atoms): 914 to 1,498 s each on 16 vCPUs (AMD EPYC)."]}